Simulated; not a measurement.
{"formula": "Hf2Pd3Cu", "space_group": "P4mm", "property": "relaxed structure and formation energy", "method": {"name": "r²SCAN", "program": "dft", "known_error": "On alloys and other crystals with few anions or none in our tests, it missed measured formation enthalpies by 0.05 eV per atom and volumes by 1.5% on average. Its competing phases and elements may have used one too. Put on one zero, their energies agreed within 0.13 meV per atom in nine of ten, but about one magnetic run in fifty ended in another state."}, "notes": ["A learned potential took the relaxation's first steps, and DFT finished it. No distortion of lower symmetry was looked for, except any that an order of spins or orbitals brings, so the crystal may be unstable against one.", "The values with spin–orbit coupling rest on a further run, with no atom moved. All the others leave it out.", "The hull is built from a list of measured and predicted phases of these elements, in the same method. Most of those were relaxed by a learned potential and then loosely by DFT, which in a few left the potential's cell as it was.", "In our tests the cohesive energies of 22 transition metals missed by 0.4 eV per atom on average, and a compound carries its elements' errors in proportion.", "The states at the Fermi level are averaged over about 0.1 eV.", "A label such as Hf1 counts that element's sites, in the structure's order.", "The formation energy is relative to hcp Hf, fcc Pd (ferromagnetic in r²SCAN, unlike the real metal; the moments lower that metal by about 10 meV per Pd atom) and fcc Cu.", "Our list of phases has no other structure of this formula, so none was compared."], "structure": {"cell": {"a": 3.399, "c": 8.51}, "sites": [["Hf", "1a", 0, 0, 0], ["Hf", "1b", 0.5, 0.5, 0.499], ["Pd", "1a", 0, 0, 0.3231], ["Pd", "1a", 0, 0, 0.6598], ["Pd", "1b", 0.5, 0.5, 0.8483], ["Cu", "1b", 0.5, 0.5, 0.1686]], "relaxed_in": "r²SCAN", "before_relaxation": {"source": "a calculated one from the Open Quantum Materials Database", "space_group": "P4mm", "cell": {"a": 3.423, "c": 8.549}, "sites": [["Hf", "1a", 0, 0, 0], ["Hf", "1b", 0.5, 0.5, 0.4997], ["Pd", "1a", 0, 0, 0.3242], ["Pd", "1a", 0, 0, 0.6599], ["Pd", "1b", 0.5, 0.5, 0.8494], ["Cu", "1b", 0.5, 0.5, 0.1681]]}}, "values": {"formation_energy_eV_per_atom": -0.701, "energy_above_hull_meV_per_atom": 0, "cohesive_energy_eV_per_atom": 5.52, "band_gap_eV": 0.0, "states_at_fermi_level_per_eV_per_atom": 0.3, "unenhanced_sommerfeld_coefficient_mJ_per_K2_per_mol_of_atoms": 0.71, "density_g_per_cm3": 12.5, "volume_Å3_per_atom": 16.38, "magnetic_order": "none", "formation_energy_with_spin_orbit_eV_per_atom": -0.702, "band_gap_with_spin_orbit_eV": 0.0, "states_at_fermi_level_with_spin_orbit_per_eV_per_atom": 0.3, "dimensions_of_bonding": 3, "is_polar": true, "nearest_neighbours_Å": {"Hf–Pd": 2.73, "Pd–Cu": 2.73}, "neighbours": {"Hf1": "6 Pd (4 at 2.73, 1 at 2.75 and 1 at 2.90 Å), 4 Cu at 2.80 Å and 4 Hf at 3.40 Å", "Hf2": "9 Pd (4 at 2.77, 4 at 2.83 and 1 at 2.97 Å), 1 Cu at 2.81 Å and 4 Hf at 3.40 Å", "Pd1": "4 Cu at 2.74 Å, 5 Hf (1 at 2.75 and 4 at 2.83 Å) and 1 Pd at 2.87 Å", "Pd2": "5 Hf (4 at 2.77 and 1 at 2.90 Å) and 5 Pd (1 at 2.87 and 4 at 2.89 Å)", "Pd3": "1 Cu at 2.73 Å, 5 Hf (4 at 2.73 and 1 at 2.97 Å) and 4 Pd at 2.89 Å", "Cu": "5 Pd (1 at 2.73 and 4 at 2.74 Å) and 5 Hf (4 at 2.80 and 1 at 2.81 Å)"}, "shortest_distances_of_other_pairs_Å": {"Cu–Cu": 3.4}, "lowest_mixture_of_other_formulas": [{"formula": "HfPdCu", "space_group": "I4mm", "share_of_atoms": 0.5, "formation_energy_eV_per_atom": -0.541, "structure_is_from": "Alexandria"}, {"formula": "Hf3Pd5", "space_group": "P4/mmm", "share_of_atoms": 0.333, "formation_energy_eV_per_atom": -0.797, "structure_is_by_analogy": true}, {"formula": "HfPd3", "space_group": "P6_3/mmc", "share_of_atoms": 0.167, "formation_energy_eV_per_atom": -0.881, "structure_is_from": "the Materials Project"}], "energy_above_that_mixture_meV_per_atom": -17}, "notes_on_the_results": {"notes": ["The relaxed crystal is itself among the listed phases, one from OQMD.", "No lower state came from starting with parallel spins."]}, "run_times": {"relaxation_and_ground_state": ["The learned potential PET-MAD, first guess at the structure, which DFT may not use (6 atoms): 17 s on 4 vCPUs (AMD EPYC).", "r²SCAN single point, 5 runs (6 atoms): from 8 s (324 k-points, light settings) to 18 s (324 k-points, spin-polarised, light settings) on 4 vCPUs (AMD EPYC), summing to 72 s.", "r²SCAN relaxation (6 atoms, 384 k-points, 4 steps): 24 s on 4 vCPUs (AMD EPYC).", "r²SCAN single point with band energies (6 atoms, 432 k-points, bands at 211 k-points): 36 s on 4 vCPUs (AMD EPYC).", "r²SCAN single point with density of states (6 atoms, 216 k-points, 1,728-point k-mesh for the density of states): 22 s on 4 vCPUs (AMD EPYC).", "r²SCAN+SOC single point with density of states (6 atoms, 216 k-points, 1,728-point k-mesh for the density of states): 30 s on 16 vCPUs (AMD EPYC).", "Together these used 19 vCPU-minutes."]}}